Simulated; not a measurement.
{"formula": "Hg3Te2Br2", "space_group": "I2_13", "property": "surface energy and band edges", "of": {"face": "(3 1 0)", "terminations": ["Te, with HgBr (out of HgBr2) at 0.15 Å and HgTe at 0.56 Å beneath it as cut", "Br (out of HgBr2), with Hg at 0.64 Å beneath it as cut"]}, "method": {"name": "r²SCAN+rVV10 on a slab", "program": "dft"}, "notes": ["The cut isn't flat, but goes round some atoms.", "The slab's two sides differ, so its energy and stress are their means, and any pair of numbers is in the order of the terminations.", "The slab is bare and stoichiometric. A learned potential (PET-OMat) chose its cut and starting positions, from which r²SCAN+rVV10 relaxed it, with its middle held.", "The values leave out spin–orbit coupling.", "The remaining notes are on the crystal's structure and ground state.", "The gap in r²SCAN+rVV10 is typically 20 to 30% too narrow, by our tests."], "caution": "Some of these results are doubtful; see the notes after them.", "structure": {"cell": {"a": 9.574}, "sites": [["Hg", "12b", 0.3084, 0, 0.25], ["Te", "8a", 0.2794, 0.2794, 0.2794], ["Br", "8a", 0.0199, 0.0199, 0.0199]], "relaxed_in": "r²SCAN+rVV10", "starting_structure": "a measured one from the Crystallography Open Database", "slab": {"atoms": 84, "thickness_A": 18.2, "surface_cell": {"a": 9.57, "b": 15.88, "gamma": 107.5}}}, "values": {"mean_surface_energy_J_per_m2": null, "ionisation_energy_eV": null, "electron_affinity_eV": null}, "ground_state": {"method": "r²SCAN+rVV10", "program": "dft", "energy_above_hull_meV_per_atom": 0, "magnetic_order": "none"}, "notes_on_the_results": {"notes": ["More than 3.5 Å below the face, neighbouring atoms move 0.7 Å against each other as the slab relaxes, so it may no longer be a piece of this crystal. So its figures are unreliable, and none is given as a value.", "The cut breaks 4.1 Hg–Br (3.07 Å) and 2.1 Hg–Te (2.70 Å) bonds per nm², besides 5.5 Hg–Br (3.54 Å) contacts, for the two new faces together."], "on_the_method": {"known_error": "None applies, since it gives no value."}}, "run_times": {"this_property": ["The learned potential PET-OMat, first guess at the structure, which DFT may not use (14 atoms): 8 s on 4 vCPUs (Intel Xeon).", "The learned potential PET-OMat, screening and relaxations of candidate slabs, 4 runs (at most 128 atoms): from 71 s (1 face) to 6.7 min (9 faces) on 16 vCPUs, summing to 12 min.", "r²SCAN+rVV10 relaxation in a fixed cell, 6 runs (cell with vacuum): from 49 s (42 atoms, 4 k-points, 9 steps) to 6.9 min (70 atoms, 6 k-points, 21 steps) on 16 vCPUs, summing to 20 min.", "r²SCAN+rVV10 single point, 20 runs: from 19 s (14 atoms, 42 k-points) to 5.6 min (84 atoms, 6 k-points, cell with vacuum) on 16 vCPUs, summing to 38 min.", "r²SCAN+rVV10 single point (14 atoms, 36 k-points): 35 s on 4 vCPUs (Intel Xeon).", "r²SCAN+rVV10 single point (168 atoms, 12 k-points, cell with vacuum): 13 min on 32 vCPUs (Intel Xeon).", "r²SCAN+rVV10 single point, 4 runs: from 24 s (14 atoms, 48 k-points) to 4.8 min (56 atoms, 6 k-points, cell with vacuum) on 4 vCPUs, summing to 6.5 min.", "r²SCAN+rVV10 single point with band energies, 3 runs (cell with vacuum): from 2.9 min (70 atoms, 9 k-points, bands at 12 k-points) to 4.0 min (84 atoms, 6 k-points, bands at 14 k-points) on 16 vCPUs (AMD EPYC), summing to 10 min.", "r²SCAN+rVV10 single point with band energies (14 atoms, 3×3×3 k-mesh, bands at 1 k-point): 21 s on 4 vCPUs (Intel Xeon).", "HSE06 single point with band energies (14 atoms, 3×3×3 k-mesh, bands at 2 k-points): 77 s on 16 vCPUs (Intel Xeon).", "HSE06 single point (42 atoms, 4 k-points, cell with vacuum): 1.9 min on 16 vCPUs (AMD EPYC).", "r²SCAN+rVV10 relaxation in a fixed cell (56 atoms, 4 k-points, cell with vacuum, 11 steps): 3.6 min on 16 vCPUs (Intel Xeon).", "Together these used 30 vCPU-hours.", "These runs were for 6 cuts of its faces together."]}}